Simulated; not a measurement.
{"formula": "Sr6Al7O16", "space_group": "I-43d", "property": "band gap", "method": {"name": "HSE06, without phonons or spin–orbit coupling", "program": "dft", "known_error": "In our tests HSE06 closed several narrow gaps, of up to 0.3 eV, and an optical one of 0.75 eV. A zero can also be false where the real crystal has a lower symmetry."}, "notes": ["The calculation keeps the crystal's symmetry, so it could miss a gap that needs orbitals or charges to order, or atoms to pair."], "structure": {"cell": {"a": 12.351}, "sites": [["Sr", "24d", 0.1068, 0, 0.25], ["Al", "12a", 0.375, 0, 0.25], ["Al", "16c", 0.2339, 0.2339, 0.2339], ["O", "16c", 0.0646, 0.0646, 0.0646], ["O", "48e", 0.0366, 0.0447, 0.6473]], "relaxed_in": "r²SCAN", "starting_structure": "a guess, made by putting other elements into another crystal's structure, and relaxing or resizing it with learned potentials"}, "values": {"band_gap_eV": 0.0}, "ground_state": {"method": "r²SCAN", "program": "dft", "energy_above_hull_meV_per_atom": 0, "band_gap_eV": 0.0, "magnetic_order": "none"}, "notes_on_the_results": {"notes": ["The remaining notes are on the crystal's structure and ground state.", "The ground state's Fermi level lies about 0.9 eV above a gap of about 3.8 eV, with 2 electrons between them for every 58 atoms."]}, "run_times": {"this_property": ["HSE06 single point with band energies (58 atoms, 3×3×3 k-mesh, bands at 5 k-points): 6.3 min on 32 vCPUs (AMD EPYC)."]}}